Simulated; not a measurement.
{"formula": "Na3RuH7", "space_group": "P4_2/mnm", "property": "orbital make-up of the electronic states", "method": {"name": "r²SCAN, with Löwdin's projections of the states", "program": "our DFT code", "known_error": "In our tests on 61 crystals, our DFT code and VASP agreed within 0.05 eV on a centre and 1 point on a share nine times in ten, but another choice of orbitals often changes a share by 10 to 60% of itself, and typically moves a centre by 0.1 eV, or by 0.3 for an early metal's d and 0.7 for a metal's p."}, "notes": ["Our DFT code projects the states on free atoms' orbitals, made orthogonal by Löwdin's method, and our own script averages over energy, so counts and shares are approximate.", "A shell's centre is the mean energy of the middle 80% of its filled states, over all its element's atoms, and its marks are the means around their 10% and 90% points. Its count includes its share of the bonds, so a formally empty shell has one too.", "Energies are from the valence-band top, and states are counted down to −12 eV. A shell may have gaps between its marks, so its centre is a mean and needn't be a level. Weight in a distant band can pull a mark far out, and the centre too.", "The shares of the highest filled and the lowest empty state are means over any states that are degenerate with them. Those within 0.3 eV can differ, since a flatter band nearby can outweigh that state.", "The rest of the states lies in shells that aren't named, such as most elements' outer s, or in no orbital, as between the atoms. Most metals' empty p shells aren't projected on, so their neighbours' counts and shares take in part of that weight.", "The remaining notes are on the crystal's structure and ground state.", "The gap in r²SCAN is typically 20 to 30% too narrow, by our tests."], "structure": {"cell": {"a": 9.477, "c": 5.244}, "sites": [["Na", "4f", 0.1158, 0.1158, 0], ["Na", "8i", 0.2003, 0.4663, 0], ["Ru", "4g", 0.2018, 0.7982, 0], ["H", "4g", 0.3248, 0.6752, 0], ["H", "8i", 0.0688, 0.6747, 0], ["H", "8j", 0.2577, 0.2577, 0.207], ["H", "8j", 0.3955, 0.3955, 0.3027]], "relaxed_in": "r²SCAN", "starting_structure": "a measured one, of the deuterated compound, from the Crystallography Open Database"}, "values": {"filled_shells": {"Ru 4d": {"electrons_per_atom": 7.5, "centre_eV": -1.66, "lower_mark_eV": -3.7, "upper_mark_eV": 0.0}, "H 1s": {"electrons_per_atom": 1.2, "centre_eV": -2.86, "lower_mark_eV": -5.3, "upper_mark_eV": -1.5}}, "shares_within_0.3_eV_of_the_valence_band_top_percent": {"Ru 4d": 96, "H 1s": 2, "the rest": 3}, "shares_within_0.3_eV_of_the_conduction_band_bottom_percent": {"H 1s": 38, "Ru 4d": 33, "the rest": 29}, "shares_of_the_highest_filled_state_percent": {"Ru 4d": 99, "the rest": 1}, "shares_of_the_lowest_empty_state_percent": {"H 1s": 40, "Ru 4d": 34, "the rest": 26}}, "ground_state": {"method": "r²SCAN", "program": "our DFT code", "energy_above_hull_meV_per_atom": 0, "magnetic_order": "none"}, "run_times": {"this_property": ["Our DFT code, r²SCAN single point with density of states (44 atoms, 45 k-points, 396-point k-mesh for the density of states): 25 s on 16 vCPUs (AMD EPYC)."]}}